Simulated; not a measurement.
{"formula": "YHf2NiCu2Al3", "space_group": "Amm2", "property": "optical response and colour of a metal", "method": {"name": "r²SCAN", "program": "dft", "known_error": "In our tests on 21 metals, its reflectance near 633 nm missed the measured one by 4 percentage points in the median, but by 19 to 28 in copper, TiN and AuAl₂, and in an earlier test by 38 in VN."}, "notes": ["The spectrum is that of independent particles, without local fields or spin–orbit coupling. The free electrons' damping isn't calculated, but taken as 0.1 eV. The transitions between bands are smeared by 0.1 eV, and their lifetimes, which would smooth peaks and dips, are left out.", "A reflectance is a flat surface's at normal incidence, and the colour is that of its mirror reflection in daylight. They and ε are means over polarisations. The film is free-standing and has that mean ε, and the sunlight is AM1.5G. The sphere is far smaller than the wavelength, and a value for a range is a mean over photon energy.", "r²SCAN puts the filled d bands of Cu too high, so any transitions from them begin too low, in a true metal by some tenths of an eV.", "The lowest plasmon is taken as the first energy at which ε₁ rises through zero with an ε₂ under 2, or under 5 if that zero is sharp. The strongest peak of energy loss can lie far higher. Over 8 eV ε₁ often grazes zero, so the plasmon can be many eV wide, and another zero could have counted. Its energy hasn't been tested against measurement."], "structure": {"cell": {"a": 4.025, "b": 11.439, "c": 6.544}, "sites": [["Y", "2a", 0, 0, 0], ["Hf", "4d", 0, 0.2045, 0.3844], ["Ni", "2a", 0, 0, 0.5709], ["Cu", "4e", 0.5, 0.1724, 0.09], ["Al", "2b", 0.5, 0, 0.3497], ["Al", "4e", 0.5, 0.1223, 0.7032]], "relaxed_in": "r²SCAN", "starting_structure": "a calculated one from the Open Quantum Materials Database"}, "values": {"unscreened_plasma_energy_of_free_electrons_eV": 3.24, "least_unscreened_plasma_energy_over_polarisations_eV": 2.83, "polarisation_of_plasmon_and_onset": "along a", "lowest_plasmon_eV": 15.43, "interband_onset_eV": null, "reflectance_percent": {"450 nm": 52, "550 nm": 51, "633 nm": 53, "650 nm": 53}, "permittivity_at_633_nm": {"ε1": 0.71, "ε2": 20}, "interband_ε2": {"0.5 eV": 68, "0.75 eV": 44, "1 eV": 31, "1.25 eV": 23, "1.5 eV": 23, "2 eV": 20, "3 eV": 13, "5 eV": 8.1}, "colour_CIELAB": {"L*": 77, "a*": 1, "b*": 0, "C*": 1}, "sunlight_absorbed_by_an_opaque_piece_percent": 44, "daylight_through_a_10_nm_film_percent": 24, "width_of_hyperbolic_range_eV": 0.0, "absorption_of_a_small_sphere_in_water_um2_per_um3": {"400 to 700 nm": 15, "700 to 1350 nm": 6.0}, "mean_interband_ε2_from_800_to_2500_nm": 34}, "ground_state": {"method": "r²SCAN", "program": "dft", "energy_above_hull_meV_per_atom": 40, "magnetic_order": "none"}, "notes_on_the_results": {"notes": ["The free electrons' plasma energy is 3.24 eV (3.8 along a, 3.0 along b and 2.8 along c). The plasmon is given for light polarised along a, where the crystal conducts best. That polarisation's ε₁ first rises through zero at 1.44 eV, but with an ε₂ of 13 that is too damped to count as a plasmon. The lowest zero that is sharp, or has little loss, is the plasmon at 15.43 eV.", "For light polarised along a, the ε₂ of the transitions between bands is already over 1 at 0.3 eV, the lowest energy that is looked at, so no onset is given. A clear window, in which it stays under 1 just above the plasmon, is looked for only where the plasmon lies under 5 eV.", "At 633 nm, by axis, ε is 5.0 + 16i along a, −0.34 + 24i along b and −2.5 + 21i along c. Depending on the polarisation, it reflects 45% along a, 57% along b and 57% along c, a contrast of 12 points.", "The absorption of a small sphere of it in water has no strong, clear peak between 0.5 and 5 eV, but rises to 58 μm² per μm³ by 5 eV. The sphere's plasmon needs ε₁ near −3.5 and a small ε₂.", "From 1.71 eV to 5.30 eV, ε₁ is negative for one polarisation and positive for another, and that is the widest of several such stretches. But to count as hyperbolic it has to be larger in size than ε₂ in both, and no such range is 0.05 eV wide. Within that stretch it comes nearest at 3.76 eV, where ε is 1.9 + 10i along a, −3.1 + 12i along b and −1.9 + 9.4i along c."]}, "run_times": {"this_property": ["r²SCAN single point with independent-particle optics (9 atoms, 420 k-points, 210-point k-mesh for the optics, 131 bands, k·p interpolation between the k-points): 2.4 min on 4 vCPUs (AMD EPYC)."]}}